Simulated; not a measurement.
{"formula": "Cd2SnGeP4", "space_group": "I-4", "property": "point defect", "of": {"defect": "O on P's site"}, "method": {"name": "HSE06 supercell at one k-point, with the atoms held where r²SCAN left them after a search in PBEsol, and corrected for its size", "program": "VASP 6.6.1, with our DFT code for the band gap and the permittivities, and pydefect 0.10.1 for the correction", "known_error": "Twenty donors' levels were 0.13 eV from measured ones on average, but the eight deeper than 0.1 eV were 0.3 off and the worst 1.2."}, "notes": ["Charges from +1 to −1 were calculated, in a supercell of 48 atoms whose images lie 10.8 Å apart. There, at one mean-value k-point, away from Γ, VASP relaxed eleven defect structures with PBEsol, and then, with r²SCAN, the best at each charge that the defect held. A relaxation stops, often at its first step in the second functional, once it is predicted to gain under 4 meV more in the first or 8 meV in the second, and that gain is counted. One that runs out of steps may have up to 50 meV left. The size correction (after Kumagai and Oba) uses a static permittivity of 13.4.", "VASP then ran HSE06 on four of the defect's structures and on the perfect cell, with the atoms held. Those are the states that were stable in r²SCAN or might become so, and the hybrid hasn't tested any other charge. The valence-band top is the perfect cell's highest level, moved by r²SCAN's step from its k-point to the true top, and the gap of 1.4 eV is HSE06's by our DFT code. These values leave out spin–orbit coupling, which hardly changes the ground state's gap.", "Only the nearest neighbours are listed, so longer bonds may be left out."], "caution": "Some of these results are doubtful; see the notes after them.", "structure": {"cell": {"a": 5.845, "c": 11.227}, "sites": [["Cd", "2a", 0, 0, 0], ["Cd", "2c", 0, 0.5, 0.25], ["Sn", "2b", 0, 0, 0.5], ["Ge", "2d", 0, 0.5, 0.75], ["P", "8g", 0.2293, 0.2649, 0.6309]], "relaxed_in": "r²SCAN", "starting_structure": "a calculated one from the Open Quantum Materials Database"}, "values": {"host_band_gap_eV": 1.4, "stable_charges": null, "transition_levels": [{"charges": "+1/-1", "above_valence_band_eV": null, "below_conduction_band_eV": null}]}, "ground_state": {"method": "r²SCAN", "program": "our DFT code", "energy_above_hull_meV_per_atom": 4, "magnetic_order": "none"}, "notes_on_the_results": {"notes": ["As the Fermi level rises through the gap, the defect's charge seems to go from +1 to −1. (+1/−1) isn't settled: at a charge of 0, the study in r²SCAN, with self-interaction taken out, traps its electron, and the hybrid binds it less than that study does, and by under 0.6 eV if at all, on a structure from that study. Whatever that state's energy, the charges +1 and −1 cross 0.96 eV above the valence-band top and 0.44 eV below the conduction-band bottom, so the donor level is at least that deep. The charge of −1 may not be stable at all, since the state at a charge of 0 may lie lower.", "Counting from the valence-band top, the study from r²SCAN's energies, in the same gap, has (+1/−1) at 0.86 eV.", "At a charge of +1, it has 1 Ge at 1.88 Å and 1 Sn at 2.12 Å, where P had 1 Ge at 2.34 Å, 1 Sn at 2.52 Å and 2 Cd at 2.56 to 2.59 Å (of which 2 Cd are now 2.77 to 3.40 Å away), and lies 0.5 Å off the site. At a charge of −1, it has 1 Ge at 1.80 Å and 2 Cd at 2.30 to 2.33 Å, where P had 1 Ge at 2.34 Å, 1 Sn at 2.52 Å and 2 Cd at 2.56 to 2.59 Å (of which 1 Sn is now 2.94 Å away), and lies 0.8 Å off the site.", "These further numbers aren't settled. A state at a charge of 0 isn't counted, since a carrier is bound less than in r²SCAN with its self-interaction taken out. If it is counted, then by HSE06's own states, at +1, 0 and −1, the metastable (+1/0) lies 0.28 eV below the conduction-band bottom.", "The remaining notes are on the crystal's structure and ground state.", "At its size, the gap in r²SCAN is typically 20 to 40% too narrow, by our tests, and can be under half the real one."]}, "run_times": {"this_property": ["Our DFT code, r²SCAN single point (8 atoms, 4×4×4 k-mesh): 6 s on 4 vCPUs (Intel Xeon 6975P-C).", "Our DFT code, HSE06 single point with band energies (8 atoms, 75 k-points, bands at 3 k-points): 63 s on 16 vCPUs (AMD EPYC).", "Our DFT code, r²SCAN single point with band energies (8 atoms, 5×5×5 k-mesh, bands at 4 k-points): 11 s on 4 vCPUs (AMD EPYC).", "Our DFT code, r²SCAN DFPT Γ-point phonons, permittivity and Born charges with their ground state (8 atoms, 128 k-points, further k-points of its own for the field's response): 97 s on 16 vCPUs (AMD EPYC).", "pydefect, finite-size charge corrections, 16 runs: 2 to 3 s each on 4 vCPUs (Intel Xeon), summing to 37 s.", "Its runs, timed or not, include those on the perfect crystal, and the semilocal search for the defect's structures."]}}